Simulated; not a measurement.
{"step": "cyclo[CH(SiH2)CHCHCHCH]* → (Cp)* + SiH2*", "abbreviations": {"Cp": "cyclopentadienyl, C5H5"}, "face": "CoSi(100)", "about": "Part of a network of reactions for the thermal atomic layer deposition of CoSi on itself. The slab was cut from the crystal at rev-vdW-DF2's lattice (a = 4.419 Å), and is 7.5 Å thick, with its lowest 50% of atoms held and Co and Si outermost. In rev-vdW-DF2 it had the lowest surface energy, by only 1 to 3%, of 29 endings of 6 low-index faces that aren't polar, each in its smallest cell, at chemical potentials midway between those of the film's equilibria with its two neighbouring solids. In rev-vdW-DF2's tests of this slab with Cl, CO and an adatom, a finer k-mesh than the energies' moved an energy of adsorption by up to 0.008 eV (0.5%), a wider cell (where the site was the same) by 0.005 eV (0.3%), and more held layers by 0.01 eV (0.7%), where the percentages are of those energies' mean size. The clean slab has no moment in rev-vdW-DF2, but r²SCAN+rVV10 has a magnetic state that is 20 meV an atom lower, which isn't used.", "method": "Plane-wave PAW DFT in our DFT code. rev-vdW-DF2 made the structures and vibrations, from starts that learned potentials proposed, and r²SCAN+rVV10, optB88-vdW and RPBE are single points on those structures. optB88-vdW is close kin to rev-vdW-DF2, so their agreement shows little, and RPBE has no dispersion, so it binds large fragments too weakly. A star marks what is adsorbed. Each fragment is alone in its cell on a clean face, where a film that grows is crowded and rough. Energies are electronic, with no zero-point energy unless they say so. The slab is Co48Si48, with its lowest 48 atoms held, in a cell of 1.17 nm² by 25 Å, with a dipole correction. Its k-mesh is 2×2 shifted for structures and 3×3 for energies, which are extrapolated from a Gaussian smearing of 0.2 eV. Each energy had a search for lower electronic states. rev-vdW-DF2's also tested for a magnet, and the other methods have spin only where it found one. Wavenumbers are with the slab held still, so by the reduced mass the stretch of a bond to one of its atoms is too low, by up to about half where that atom is much the lighter. Reactants and products are each at their lowest found, and apart, from runs that aren't among those timed here. Atoms count as bonded within 1.22 times the sum of their covalent radii plus 0.1 Å, and hollows of different stacking aren't told apart.", "search": "The learned potential PET-MAD began 18 scans and 40 guesses with the bonds half made, and refined the lowest, which it also tried at 24 other places. Another learned potential climbed from 32 copies of the lowest tops. DFT tried 3 of the lowest paths, and a lower one may exist. Moves between sites and conformers are taken to be faster than the step. One calculator jumped between all these structures, which is the likely cause of any warning on its trajectory's energy.", "known_errors": ["Against 15 barriers of small molecules on Ru, Rh, Ir and NiAl, derived from measurements (three are those of functionals that match molecular beams, one of them RPBE), the mean absolute error was 0.41 eV (46% of the mean size) in rev-vdW-DF2, 0.50 (55%) in r²SCAN+rVV10, 0.35 (39%) in optB88-vdW and 0.16 (18%) in RPBE. On average rev-vdW-DF2 put the 7 from the gas 0.56 eV (77%) too low, the 5 splittings on the surface 0.29 eV (31%) too low and the 3 recombinations 0.28 eV (22%) too high. In rev-vdW-DF2, 29 differences between them of over 0.2 eV (0.87 on average) were 58% off, and 86% had the right sign. So rev-vdW-DF2 missed our pass mark (0.2 eV and 25%, with differences under 50% off and 85% right in sign). RPBE met it. Trends between faces are barely tested. No measured case had a halogen, a precursor or a large ligand, or was on Mo or a silicide.", "A random 162 steps were searched again on PET-MAD alone, about three times as hard and from another seed. In rev-vdW-DF2 its top was over 0.1 eV lower (about 14% of a typical barrier) in 24, and that much higher in 11. Only 10 of the lower ones were converged saddles that lead to the products, and those were at most 0.5 eV lower.", "As a test of the program alone, VASP made r²SCAN+rVV10 single points on the same structures for 1099 steps of smaller fragments without spin. Its barriers differed from our DFT code's by a mean 0.004 eV (0.6% of their mean size), and by at most 0.03."], "outcome": "The top is a saddle that was converged on DFT's forces, with a negative curvature along its mode. DFT relaxations from its two sides gave the structures before and after it. Those could stop at 0.05 eV/Å, so either may be a shelf and no true minimum.", "top_above_the_reactants_eV": {"rev-vdW-DF2": 0.83, "r²SCAN+rVV10": 0.88, "optB88-vdW": 0.79, "RPBE": 0.72, "range": "0.16 eV, 20% of their mean size (0.09 eV without RPBE)"}, "reaction_energy_eV": {"rev-vdW-DF2": 0.46, "r²SCAN+rVV10": 0.43, "optB88-vdW": 0.38, "RPBE": 0.26, "range": "0.20 eV, 52% of their mean size (0.08 eV without RPBE)", "signs": "agree"}, "rates": {"about": "By transition-state theory, at kT/h over the highest in free energy of the top and the two sides, with no tunnelling, diffusion or count of equivalent paths. Where two fragments meet, a constant is per site, and is to be multiplied by both coverages. The adsorbate's atoms vibrate harmonically on a rigid slab, with imaginary modes and those under 50 cm⁻¹ raised to that, which understates the entropy of what is loosely bound.", "°C": [200, 300, 400], "forward": {"rev-vdW-DF2_zero_point_change_to_the_top_eV": -0.06, "rev-vdW-DF2_prefactor_over_the_top_at_300_°C_per_s": "3.4e+13", "log10_rate_constant_per_s": {"rev-vdW-DF2": [5.2, 6.7, 7.8], "r²SCAN+rVV10": [4.7, 6.3, 7.5], "optB88-vdW": [5.7, 7.1, 8.1], "RPBE": [6.4, 7.7, 8.7], "range": [1.7, 1.4, 1.2], "range_without_RPBE": [1.0, 0.8, 0.6]}}, "backward": {"rev-vdW-DF2_zero_point_change_to_the_top_eV": -0.01, "rev-vdW-DF2_prefactor_over_the_top_at_300_°C_per_s": "2.4e+12", "log10_rate_constant_per_s": {"rev-vdW-DF2": [8.5, 9.2, 9.7], "r²SCAN+rVV10": [7.7, 8.5, 9.1], "optB88-vdW": [8.2, 8.9, 9.4], "RPBE": [7.6, 8.4, 9.0], "range": [0.9, 0.8, 0.7], "range_without_RPBE": [0.8, 0.7, 0.6]}}}, "in_rev-vdW-DF2": {"apart": {"cyclo[CH(SiH2)CHCHCHCH]*": "Si to 2 Co and 3 Si; H to 1 Co; C to 1 Co (×3); C to 1 Si", "(Cp)*": "C to 1 Si; C to 1 Co (×2)", "SiH2*": "Si to 2 Co and 1 Si; H to 1 Co"}, "along_the_path": {"before": {"eV_against_the_top_on_the_structures_mesh": -0.54, "parting_Si1–C4_Å": 1.96, "bonded": "Si to 2 Co and 2 Si; H to 1 Co; C to 1 Co (×2)"}, "top": {"eV_against_the_top_on_the_structures_mesh": 0.0, "parting_Si1–C4_Å": 2.56, "bonded": "Si to 2 Co and 2 Si; H to 1 Co; C to 1 Co (×2); C to 1 Si"}, "after": {"eV_against_the_top_on_the_structures_mesh": -0.16, "parting_Si1–C4_Å": 3.33, "bonded": "Si to 3 Co and 1 Si; H to 1 Co; C to 1 Co (×2); C to 1 Si"}}, "at_the_top": {"bonds_to_the_slab_Å": {"Si1–Co(s)": [2.21, 2.26], "Si1–Si(s)": [2.54, 2.88], "H3–Co(s)": [1.58], "C6–Co(s)": [2.17], "C8–Co(s)": [2.08], "C10–Si(s)": [2.04]}, "own_bonds_Å": {"Si1–H2": 1.5, "Si1–H3": 1.76, "C4–C6": 1.47, "C6–C8": 1.42, "C8–C10": 1.51, "C4–C12": 1.39, "C10–C12": 1.45}, "bader_charge_e": -0.37, "bader_charges_e": {"Si1": 1.26, "C4": -0.16, "C6": -0.12, "C8": -0.13, "C10": -0.44, "C12": -0.02}, "work_function_eV": {"clean": 4.79, "with_it": 4.19}, "d_band_centre_of_the_bonded_atoms_when_clean_eV": -1.15, "largest_move_of_a_slab_atom_Å": 0.16, "wavenumbers_cm-1": "173i 108 123 143 202 221 280 306 324 494 568 572 596 651 701 747 788 792 806 834 877 889 925 955 1011 1042 1062 1221 1247 1321 1352 1429 1674 2091 3020 3083 3093 3101 3118", "structure_Å": "Si1 0.00 0.00 1.34; H2 0.31 -0.79 2.57; H3 -1.71 0.35 1.59; C4 0.36 2.14 2.68; H5 0.49 1.28 3.34; C6 1.48 2.94 2.17; H7 2.52 2.75 2.45; C8 0.98 4.25 1.90; H9 1.57 5.17 2.00; C10 -0.51 4.23 2.13; H11 -1.00 5.10 2.60; C12 -0.79 2.92 2.67; H13 -1.78 2.59 2.99; Co(s) 0.79 -0.25 -0.77; Si(s) -0.29 2.00 -0.72; Si(s) -0.81 -1.96 -0.07; Co(s) -1.75 0.28 0.02; Co(s) 1.40 3.41 0.05; Si(s) -0.81 4.41 0.12"}}, "run_times": ["a search for a fragment's poses with the learned potential PET-MAD (109 atoms): 886 s on 16 vCPUs (AMD EPYC).", "a search for a step's saddles with the learned potential PET-MAD (109 atoms): 1,387 s on 16 vCPUs (AMD EPYC).", "rev-vdW-DF2 search for a saddle and its ends in our DFT code, with the learned potential PET-MAD choosing the steps, 2 runs (109 atoms): 509 to 1,497 s each on 16 vCPUs (AMD EPYC).", "rev-vdW-DF2 relaxation of a slab in our DFT code (96 atoms): 26 s on 16 vCPUs (AMD EPYC).", "rev-vdW-DF2 single point on a slab in our DFT code, with a search for lower electronic states, 3 runs (96 to 109 atoms): 18 to 810 s each on 16 vCPUs (AMD EPYC, Intel Xeon).", "r²SCAN+rVV10 single point on a slab in our DFT code, with a search for lower electronic states, 2 runs (96 to 109 atoms): 173 to 305 s each on 16 vCPUs (AMD EPYC, Intel Xeon).", "optB88-vdW single point on a slab in our DFT code, with a search for lower electronic states, 2 runs (96 to 109 atoms): 42 to 82 s each on 16 vCPUs (AMD EPYC).", "RPBE single point on a slab in our DFT code, with a search for lower electronic states, 2 runs (96 to 109 atoms): 36 to 73 s each on 16 vCPUs (AMD EPYC).", "searches for saddles and their ends with a learned potential, and not DFT (109 atoms): 27 s on one shared H100.", "rev-vdW-DF2 force constants of an adsorbate by finite differences in our DFT code, 3 runs (109 atoms): 619 to 882 s each on 16 vCPUs (AMD EPYC)."]}